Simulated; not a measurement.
{"formula": "YMnSi", "space_group": "P4/nmm", "property": "altermagnetism and spin splitting", "method": {"name": "r²SCAN", "program": "dft", "known_error": "Its classing of a given order agreed with a second analysis for all 137 antiferromagnets in our tests, so it is as sure as the calculated order and structure."}, "notes": ["These values belong to the calculated collinear order, which may well not be the real one, and another order would have others.", "In the calculated order, spins are opposed in all of the Mn–Mn pairs at 2.85 Å and in none at 4.02 Å. The real crystal's pattern can be another.", "The remaining notes are on the crystal's structure and ground state.", "r²SCAN can give a metal moments that are too large, or that the real one lacks, and can choose the wrong order.", "r²SCAN's large moments on Mn made several metals' volumes over 5% too large in our tests."], "structure": {"origin_choice": 2, "cell": {"a": 4.025, "c": 7.155}, "sites": [["Y", "2c", 0.25, 0.25, 0.3459], ["Mn", "2a", 0.75, 0.25, 0], ["Si", "2c", 0.25, 0.25, 0.78]], "relaxed_in": "r²SCAN", "starting_structure": "a calculated one from the Materials Project"}, "values": {"is_altermagnet": false, "largest_spin_moment_within_a_sphere_μB": 3.59}, "ground_state": {"method": "r²SCAN", "program": "dft", "energy_above_hull_meV_per_atom": 0, "magnetic_order": "antiferromagnetic"}, "notes_on_the_results": {"notes": ["It isn't an altermagnet, since an inversion takes one spin's atoms to the other's, which makes the two spins' bands the same at every k-point. None of the orders that were searched is one."]}}